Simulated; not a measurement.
{"material": "amorphous Ga₃₈Bi₃₆Te₂₆ oxide", "family": "optical oxide films and glasses", "design": {"base": "Te", "second": "Ga", "second_percent": 38, "third": "Bi", "third_percent": 36, "fourth": null, "fourth_percent": 0}, "nominal_atomic_percent": {"Bi": 13.69, "Ga": 14.45, "O": 61.98, "Te": 9.89}, "method": "The learned potential PET-MAD-S 1.6 cooled 6 melts of about 100 atoms (starting temperature 3400 to 4200 K) at 74 to 93 K/ps, with its pressure corrected to DFT's, to 45% of their starting temperature, and then to 300 K in a few ps. r²SCAN+rVV10 then relaxed each glass's atoms and volume at 0 K. Springs kept the hot anions from pairing. So fast a quench leaves more disorder than a real glass has, and the composition may really crystallise or unmix. VASP then calculated the cells in r²SCAN+rVV10 at one k-point, without spin. A cell counts as relaxed if no force is over 0.15 eV/Å. A learned potential proposes how the ions follow a strain or a field, and directions in which it slides are pinned. That can leave one cell's modulus a fifth too high. The moduli are Voigt's averages, an upper bound. Neighbours are counted within 1.32 times the cation's usual distance to its three nearest anions, and their means are over the cations. The mean bond length averages each kind of bond's median. The formation energy is from the elements' crystals and molecules, whose runs had their own cutoff and k-meshes, with no correction. The electrons' responses are plain r²SCAN's. ε∞ and the Born charges are from our DFT code, by perturbation theory on a 3×3×3 mesh, and the ions' part of κ from its r²SCAN+rVV10 forces at one k-point. For the charges and the ions' part, our DFT code first relaxed each cell's atoms and volume again, in r²SCAN+rVV10. ε∞, the other values and any relaxed structure shown are of the cells as VASP had relaxed them. The spectrum is VASP's, of independent electrons on a 2×2×2 mesh, with the empty bands raised by HSE06's shift. Tauc's line is fitted where α is 30,000 to 200,000 per cm, and no gap is given where it ends well below the cells' lowest transitions. The index is at 633 nm, from our DFT code's ε∞, with that spectrum's dispersion.", "check_against_measurements": {"summary": "Against measurements on dense films and bulk glasses of oxides and oxynitrides, this method's mean error, and its root-mean-square error in a change, were: density 1% low and 5% (45 cases); Young's modulus 18% low and 21% (29 cases); index 1% high and 3% (34 cases); dielectric constant κ 3% low and 37% (76 cases); Tauc gap 13% low and 23% (31 cases, and 1 with no value). Over amorphous materials of all sorts, they were 1% high and 2% for 50 bond lengths, and 1% high and 13% for 53 coordination numbers. No formation energy or thermal conductivity was compared. Those cases had ε∞, the Born charges and the forces from VASP, so the index and κ with our DFT code's haven't been compared with measurements.", "properties": {"density": {"bar": "met", "least_change_taken_as_resolved": "12%"}, "Young's modulus": {"bar": "missed, with an error in a change of 21% (23% among films), against a bar of 11% and 64% for predicting no change", "least_change_taken_as_resolved": "26%"}, "refractive index": {"bar": "missed, with an error in a change of 4.1% among films, against a bar of 3.5% and 19% for predicting no change", "least_change_taken_as_resolved": "7%"}, "dielectric constant κ": {"bar": "missed, with an error in a change of 37% (45% among films), against a bar of 15% and 90% for predicting no change", "least_change_taken_as_resolved": "57%"}, "Tauc gap": {"bar": "missed, with an error in a change of 23%, against a bar of 9% and 39% for predicting no change", "least_change_taken_as_resolved": "26%"}, "mean bond length": {"bar": "missed, with an error in a change of 2.7% among films, against a bar of 2% and 22% for predicting no change", "least_change_taken_as_resolved": "4%"}, "mean coordination number": {"bar": "missed, with an error in a change of 13% (15% among films), against a bar of 10% and 69% for predicting no change", "least_change_taken_as_resolved": "17%"}}}, "density_g_per_cm3": {"mean": 6.599, "standard_error": 0.09, "cells": 6}, "youngs_modulus_gpa": {"mean": 55.165, "standard_error": 3.643, "cells": 6}, "refractive_index": {"mean": 2.164, "standard_error": 0.02, "cells": 4}, "static_dielectric_constant": {"mean": 21.703, "standard_error": 0.516, "cells": 4}, "tauc_gap_ev": {"mean": 3.637, "standard_error": 0.083, "cells": 4}, "mean_coordination": {"mean": 4.731, "standard_error": 0.08, "cells": 6}, "mean_bond_length_angstrom": {"mean": 2.086, "standard_error": 0.013, "cells": 6}, "formation_energy_ev_per_atom": {"mean": -1.508, "standard_error": 0.006, "cells": 6}, "reuss_lower_bound_on_youngs_modulus_gpa": 49.493, "neighbours": {"Bi": {"O": {"number": 5.573, "median_distance_angstrom": 2.336}}, "Ga": {"O": {"number": 4.5, "median_distance_angstrom": 1.884}}, "O": {"Bi": {"number": 1.235, "median_distance_angstrom": 2.336}, "Ga": {"number": 1.046, "median_distance_angstrom": 1.884}, "Te": {"number": 0.622, "median_distance_angstrom": 1.929}}, "Te": {"O": {"number": 3.898, "median_distance_angstrom": 1.929}}}, "spectrum": {"note": "Near and below the gap it includes the defect states that so fast a quench leaves.", "photon_energy_ev": [2.6, 3.1, 3.6, 4.1, 4.6, 5.1, 5.6, 6.1, 6.6], "epsilon_2": [0.0, 0.0, 0.022, 0.508, 1.772, 3.323, 4.497, 5.131, 5.367]}, "notes_on_the_results": {"remarks": ["HSE06's highest filled and lowest empty levels at Γ, which may be a defect's, lie 3.50, 3.71, 3.72, 3.84 eV apart in the cells. It puts the six levels on each side of the gap 0.81 eV further apart, on average, than r²SCAN does.", "Tauc's line is fitted to the cells' mean r²SCAN spectrum of independent electrons, raised by that much, where α is 30,000 to 200,000 cm⁻¹. α first reaches 10,000 cm⁻¹ at 3.85 eV and 100,000 cm⁻¹ at 4.40 eV.", "The cells' own indices are 2.159, 2.208, 2.111, 2.176, and those cells' mean density is 6.562 g/cm³."]}, "run_times": ["r²SCAN response to a field in our DFT code, 8 runs (100 atoms): 32 to 45 s each on one H100.", "r²SCAN+rVV10 relaxation in our DFT code, 4 runs (100 atoms): 69 to 142 s each on 8 vCPUs (AMD EPYC, Intel Xeon).", "r²SCAN+rVV10 force constants in our DFT code, along moves proposed by the learned potential PET-MAD-S 1.6, 4 runs (100 atoms): 296 to 571 s each on 8 vCPUs (AMD EPYC, Intel Xeon)."]}